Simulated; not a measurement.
{"formula": "Ag2Zn3Ga8", "space_group": "Cmmm", "property": "plasma frequency and Fermi velocity", "method": {"name": "r²SCAN", "program": "The DFT code and BoltzTraP2 26.3.1", "known_error": "In our tests on 28 metals, its plasma frequencies missed the measured ones by 13% in the median and were mostly too high, most of all in the magnets Fe and FeSn, at 1.7 and 2.6 times the measured."}, "notes": ["BoltzTraP2 interpolated the bands from 5090 irreducible k-points. The sums over the Fermi surface are at 300 K, without spin–orbit coupling. The plasma frequency is Drude's, unscreened. All electrons are taken to have one mean free path λ, which isn't calculated. Correlations that make electrons heavier are left out."], "structure": {"cell": {"a": 8.195, "b": 14.464, "c": 3.959}, "sites": [["Ag", "4i", 0, 0.2737, 0], ["Zn", "2a", 0, 0, 0], ["Zn", "4h", 0.2222, 0, 0.5], ["Ga", "4j", 0, 0.1455, 0.5], ["Ga", "4j", 0, 0.4037, 0.5], ["Ga", "8p", 0.2319, 0.1323, 0]], "relaxed_in": "r²SCAN", "starting_structure": "a calculated one from the Alexandria database"}, "values": {"plasma_frequency_eV": 6.73, "rms_fermi_velocity_1e5_m_per_s": 9.6, "resistivity_times_mean_free_path_1e-16_ohm_m2": 11.1, "lowest_plasma_frequency_eV": 6.13, "highest_plasma_frequency_eV": 7.38, "resistivity_times_mean_free_path_along_best_axis_1e-16_ohm_m2": 9.17, "resistivity_times_mean_free_path_along_worst_axis_1e-16_ohm_m2": 13.3}, "ground_state": {"method": "r²SCAN", "program": "dft", "energy_above_hull_meV_per_atom": 108, "magnetic_order": "none"}, "notes_on_the_results": {"notes": ["The plasma frequency is 7.38 eV along c, 6.60 along a and 6.13 along b, with a root mean square of 6.73. On their own k-mesh, these sums have 0.34 states per eV and atom at the Fermi level.", "The resistivity times λ is 9.17 × 10⁻¹⁶ Ω m² along c, 11.7 along a and 13.3 along b, with a harmonic mean of 11.1.", "The remaining notes are on the crystal's structure and ground state.", "The crystal's relaxation began in space group C2/m with 13 atoms in the primitive cell, and ended within 0.03 Å of the higher symmetry of space group Cmmm."]}, "run_times": {"this_property": ["r²SCAN single point with band energies, 13 runs (13 atoms, 180 k-points): from 17 s (bands at 102 k-points) to 58 s (bands at 1,272 k-points) on 16 vCPUs (AMD EPYC), summing to 7.9 min.", "BoltzTraP2, band interpolation and Boltzmann transport, 4 runs (13 atoms, 9 bands): from 16 s (102 irreducible k-points) to 31 s (1,796 irreducible k-points) on 4 vCPUs (AMD EPYC), summing to 80 s.", "BoltzTraP2, band interpolation and Boltzmann transport (13 atoms, 9 bands, 5,090 irreducible k-points): 72 s on 32 vCPUs (Intel Xeon).", "Together these used 2.8 vCPU-hours."]}}